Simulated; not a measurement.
{"series": "Wet etching by H₃PO₄, with 6 further water molecules: Si(OH)₃ bound to N", "what_changes": "the group that leaves", "about": "These values are gathered from the members' own records, and the series may have further members that aren't given here. A pair of members is compared in the methods that have both. The methods disagree on it if two put it in opposite orders, each by more than any stated margin, and it's otherwise too close to tell if one is within that margin. Signs are counted likewise. A percentage is null where the mean size is within the margin. Agreement between methods doesn't show that they're right.", "quantities": [{"quantity": "the free-energy barrier at 25 °C, in kJ/mol, as the largest rise from the separate reactants, their complex or an intermediate", "methods_and_checks": ["Each cluster is a free molecule, whose name gives the bond that breaks after a dash, or as atoms 1 and 2 of its SMILES, and one step's rate isn't a film's etch rate. The functionals' values are def2-TZVPD single points by PySCF 2.15.1, in SMD water unless another continuum is named, on B3LYP-D4's structures, which a learned potential proposed, and with B3LYP-D4's vibrations. Any CCSD(T) is Psi4 1.11's DLPNO, with MP2's correction to the basis limit and ωB97M-V's solvation. The separate reactants are the cluster alone, and the etchant with its waters, each at 1 mol/L but for water, which is pure. Every method's barrier is along the path whose top is the lowest found by ωB97M-V, though it may start from a minimum beside that path, and every method's highest free energy is on that same path, which needn't be the lowest by the other methods. These calculations missed their check against measurements. ωB97M-V's barriers are 13 kJ/mol (17%) off on average for molecules in water, and order 49 of 53 clearly different pairs rightly, but its differences are about as far off as the measured ones are large. Against films' etch rates it's 27 kJ/mol (30%) off for Si, Ge and their compounds, and 44 (54%) too low for metals' oxides. It orders only 24 of 35 clear pairs of films rightly, and wrongly makes nitride faster than silica in dilute HF, and Ge slower than Si in H₂O₂."], "members": [{"member": "Si(OH)₃–NH₂", "note": "Associative. Its record lists a doubt.", "ωB97M-V": 26.8, "PBE0-D3(BJ)": 28.6, "r²SCAN-D4": 29.2, "LC-ωPBE-D3(BJ)": 33.6, "ωB97M-V in C-PCM": 22.7}, {"member": "Si(OH)₃–NHSiH₃", "note": "Associative.", "ωB97M-V": 36.5, "PBE0-D3(BJ)": 38.4, "r²SCAN-D4": 33.6, "LC-ωPBE-D3(BJ)": 38.1, "ωB97M-V in C-PCM": 41.5}], "agreement": {"margin": 4.0, "all methods": {"on_each_member's_sign": {"agree": 2, "disagree": 0}, "on_each_pair's_order": {"agree": 1, "disagree": 0}}, "PBE0-D3(BJ) against ωB97M-V": {"on_each_member's_sign": {"agree": 2, "disagree": 0}, "on_each_pair's_order": {"agree": 1, "disagree": 0}, "mean_difference": 1.85, "mean_absolute_difference_as_percent_of_the_mean_size": 5.8, "mean_absolute_difference_in_changes_between_members_as_percent_of_their_mean_size": 1.0}, "r²SCAN-D4 against ωB97M-V": {"on_each_member's_sign": {"agree": 2, "disagree": 0}, "on_each_pair's_order": {"agree": 1, "disagree": 0}, "mean_difference": -0.25, "mean_absolute_difference_as_percent_of_the_mean_size": 8.4, "mean_absolute_difference_in_changes_between_members_as_percent_of_their_mean_size": 54.6}, "LC-ωPBE-D3(BJ) against ωB97M-V": {"on_each_member's_sign": {"agree": 2, "disagree": 0}, "on_each_pair's_order": {"agree": 1, "disagree": 0}, "mean_difference": 4.2, "mean_absolute_difference_as_percent_of_the_mean_size": 13.3, "mean_absolute_difference_in_changes_between_members_as_percent_of_their_mean_size": 53.6}, "ωB97M-V in C-PCM against ωB97M-V": {"on_each_member's_sign": {"agree": 2, "disagree": 0}, "on_each_pair's_order": {"agree": 1, "disagree": 0}, "mean_difference": 0.45, "mean_absolute_difference_as_percent_of_the_mean_size": 14.4, "mean_absolute_difference_in_changes_between_members_as_percent_of_their_mean_size": 93.8}}}, {"quantity": "the path's highest free energy above the separate reactants at 25 °C, in kJ/mol", "methods_and_checks": ["Each cluster is a free molecule, whose name gives the bond that breaks after a dash, or as atoms 1 and 2 of its SMILES, and one step's rate isn't a film's etch rate. The functionals' values are def2-TZVPD single points by PySCF 2.15.1, in SMD water unless another continuum is named, on B3LYP-D4's structures, which a learned potential proposed, and with B3LYP-D4's vibrations. Any CCSD(T) is Psi4 1.11's DLPNO, with MP2's correction to the basis limit and ωB97M-V's solvation. The separate reactants are the cluster alone, and the etchant with its waters, each at 1 mol/L but for water, which is pure. Every method's barrier is along the path whose top is the lowest found by ωB97M-V, though it may start from a minimum beside that path, and every method's highest free energy is on that same path, which needn't be the lowest by the other methods. These calculations missed their check against measurements. ωB97M-V's barriers are 13 kJ/mol (17%) off on average for molecules in water, and order 49 of 53 clearly different pairs rightly, but its differences are about as far off as the measured ones are large. Against films' etch rates it's 27 kJ/mol (30%) off for Si, Ge and their compounds, and 44 (54%) too low for metals' oxides. It orders only 24 of 35 clear pairs of films rightly, and wrongly makes nitride faster than silica in dilute HF, and Ge slower than Si in H₂O₂."], "members": [{"member": "Si(OH)₃–NH₂", "ωB97M-V": 4.3, "PBE0-D3(BJ)": 2.2, "r²SCAN-D4": -4.3, "LC-ωPBE-D3(BJ)": 6.2, "ωB97M-V in C-PCM": 12.1}, {"member": "Si(OH)₃–NHSiH₃", "ωB97M-V": 36.5, "PBE0-D3(BJ)": 38.4, "r²SCAN-D4": 33.6, "LC-ωPBE-D3(BJ)": 38.1, "ωB97M-V in C-PCM": 41.5}], "agreement": {"margin": 4.0, "all methods": {"on_each_member's_sign": {"agree": 1, "disagree": 1}, "on_each_pair's_order": {"agree": 1, "disagree": 0}}, "PBE0-D3(BJ) against ωB97M-V": {"on_each_member's_sign": {"agree": 1, "disagree": 0, "too_close_to_tell": 1}, "on_each_pair's_order": {"agree": 1, "disagree": 0}, "mean_difference": -0.1, "mean_absolute_difference_as_percent_of_the_mean_size": 9.8, "mean_absolute_difference_in_changes_between_members_as_percent_of_their_mean_size": 12.4}, "r²SCAN-D4 against ωB97M-V": {"on_each_member's_sign": {"agree": 1, "disagree": 1}, "on_each_pair's_order": {"agree": 1, "disagree": 0}, "mean_difference": -5.75, "mean_absolute_difference_as_percent_of_the_mean_size": 28.2, "mean_absolute_difference_in_changes_between_members_as_percent_of_their_mean_size": 17.7}, "LC-ωPBE-D3(BJ) against ωB97M-V": {"on_each_member's_sign": {"agree": 2, "disagree": 0}, "on_each_pair's_order": {"agree": 1, "disagree": 0}, "mean_difference": 1.75, "mean_absolute_difference_as_percent_of_the_mean_size": 8.6, "mean_absolute_difference_in_changes_between_members_as_percent_of_their_mean_size": 0.9}, "ωB97M-V in C-PCM against ωB97M-V": {"on_each_member's_sign": {"agree": 2, "disagree": 0}, "on_each_pair's_order": {"agree": 1, "disagree": 0}, "mean_difference": 6.4, "mean_absolute_difference_as_percent_of_the_mean_size": 31.4, "mean_absolute_difference_in_changes_between_members_as_percent_of_their_mean_size": 8.7}}}, {"quantity": "the free energy of the whole reaction with the neutral reagent, between separate molecules with no explicit water at 25 °C, in kJ/mol", "methods_and_checks": ["Each cluster is a free molecule, whose name gives the bond that breaks after a dash, or as atoms 1 and 2 of its SMILES, and one step's rate isn't a film's etch rate. The functionals' values are def2-TZVPD single points by PySCF 2.15.1, in SMD water unless another continuum is named, on B3LYP-D4's structures, which a learned potential proposed, and with B3LYP-D4's vibrations. Any CCSD(T) is Psi4 1.11's DLPNO, with MP2's correction to the basis limit and ωB97M-V's solvation. The separate reactants are the cluster alone, and the etchant with its waters, each at 1 mol/L but for water, which is pure.", "Against eight measured equilibria, ωB97M-V's net reactions are 28 kJ/mol (109%) too favourable for the four in which HF replaces a borate's OH, and 6 (47%) off on average for the rest."], "members": [{"member": "Si(OH)₃–NH₂", "ωB97M-V": -37.0, "PBE0-D3(BJ)": -35.3, "r²SCAN-D4": -38.9, "LC-ωPBE-D3(BJ)": -35.6, "CCSD(T)": -39.1, "ωB97M-V in C-PCM": -44.4}, {"member": "Si(OH)₃–NHSiH₃", "ωB97M-V": -30.0, "PBE0-D3(BJ)": -28.2, "r²SCAN-D4": -32.0, "LC-ωPBE-D3(BJ)": -28.0, "CCSD(T)": -30.6, "ωB97M-V in C-PCM": -35.9}], "agreement": {"margin": 4.0, "all methods": {"on_each_member's_sign": {"agree": 2, "disagree": 0}, "on_each_pair's_order": {"agree": 1, "disagree": 0}}, "PBE0-D3(BJ) against ωB97M-V": {"on_each_member's_sign": {"agree": 2, "disagree": 0}, "on_each_pair's_order": {"agree": 1, "disagree": 0}, "mean_difference": 1.75, "mean_absolute_difference_as_percent_of_the_mean_size": 5.2, "mean_absolute_difference_in_changes_between_members_as_percent_of_their_mean_size": 1.4}, "r²SCAN-D4 against ωB97M-V": {"on_each_member's_sign": {"agree": 2, "disagree": 0}, "on_each_pair's_order": {"agree": 1, "disagree": 0}, "mean_difference": -1.95, "mean_absolute_difference_as_percent_of_the_mean_size": 5.8, "mean_absolute_difference_in_changes_between_members_as_percent_of_their_mean_size": 1.4}, "LC-ωPBE-D3(BJ) against ωB97M-V": {"on_each_member's_sign": {"agree": 2, "disagree": 0}, "on_each_pair's_order": {"agree": 1, "disagree": 0}, "mean_difference": 1.7, "mean_absolute_difference_as_percent_of_the_mean_size": 5.1, "mean_absolute_difference_in_changes_between_members_as_percent_of_their_mean_size": 8.6}, "CCSD(T) against ωB97M-V": {"on_each_member's_sign": {"agree": 2, "disagree": 0}, "on_each_pair's_order": {"agree": 1, "disagree": 0}, "mean_difference": -1.35, "mean_absolute_difference_as_percent_of_the_mean_size": 4.0, "mean_absolute_difference_in_changes_between_members_as_percent_of_their_mean_size": 21.4}, "ωB97M-V in C-PCM against ωB97M-V": {"on_each_member's_sign": {"agree": 2, "disagree": 0}, "on_each_pair's_order": {"agree": 1, "disagree": 0}, "mean_difference": -6.65, "mean_absolute_difference_as_percent_of_the_mean_size": 19.9, "mean_absolute_difference_in_changes_between_members_as_percent_of_their_mean_size": 21.4}}}]}